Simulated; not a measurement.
{"formula": "Mg0.75Zn0.25SiN2", "space_group": "Pna2_1", "property": "random alloy", "of": {"alloy": "Mg1-xZnxSiN2", "x": 0.25}, "method": {"name": "r²SCAN on a special quasirandom cell of 128 atoms, at 0 K and without the entropy of mixing; the gap is HSE06's without spin–orbit coupling, self-consistent on one k-point, plus what a dense mesh adds in the end members, and with degenerate band edges averaged", "program": "The DFT code, and icet 4.0 for the arrangement", "known_error": "In our tests on crystals other than halides to which it gave 4 to 6 eV, HSE06 missed 14 measured band gaps by 0.4 eV on average, nearly always too narrow, and 28 edges of absorption by as much, either way; in 15 alloys, mostly of tetrahedral semiconductors, its bowing was 0.2 eV off on average."}, "notes": ["The distances are means over each shared site's 4 nearest atoms.", "The formation energy is relative to hcp Mg, hcp Zn, diamond Si and N₂ molecules.", "Coordinates of k are in the reciprocal axes of the conventional cell."], "structure": {"cell": {"a": 5.263, "b": 6.4, "c": 4.996}, "sites": [[{"Mg": 0.75, "Zn": 0.25}, "4a", 0.084, 0.1232, 0], ["Si", "4a", 0.0706, 0.6254, 0.0092], ["N", "4a", 0.0506, 0.5961, 0.3559], ["N", "4a", 0.1093, 0.1549, 0.4181]], "relaxed_in": "r²SCAN", "starting_structure": "one between the relaxed MgSiN2 and ZnSiN2, both begun in the structure of MgSiN2, which is a calculated one from the Materials Project"}, "values": {"band_gap_eV": 5.28, "band_gap_with_spin_orbit_eV": 5.28, "gap_type": "indirect", "valence_top_at": "zone-boundary point k = (0, 0.5, 0.5)", "conduction_bottom_at": "Γ", "least_direct_gap_eV": 5.79, "bowing_at_this_x_eV": 0.41, "end_members_gaps_in_this_structure_eV": {"MgSiN2": 5.53, "ZnSiN2": 4.85}, "mixing_energy_meV_per_atom": -0.7, "interaction_parameter_eV_per_shared_site": -0.015, "formation_energy_eV_per_atom": -1.269, "density_g_per_cm3": 3.58, "volume_Å3_per_atom": 10.52, "volume_above_vegards_law_percent": 0.0, "mean_nearest_neighbour_distances_Å": {"Mg–N": 2.08, "Zn–N": 2.06}}, "ground_state": {"method": "r²SCAN", "program": "dft", "energy_above_hull_meV_per_atom": 0}, "notes_on_the_results": {"notes": ["The structure is the supercell's average, in MgSiN2's symmetry, and the atoms lie up to 0.05 Å from its sites. A learned potential took the relaxation's first steps, and DFT finished it."]}, "run_times": {"this_property": ["r²SCAN single point, 2 runs (16 atoms): 9 s (72 k-points, spin-polarised) and 10 s (240 k-points) on 4 vCPUs (AMD EPYC).", "r²SCAN relaxation (16 atoms, 72 k-points, 5 steps): 9 s on 4 vCPUs (AMD EPYC).", "r²SCAN single point with band energies (16 atoms, 72 k-points, bands at 93 k-points): 6 s on 16 vCPUs (AMD EPYC).", "r²SCAN single point with band energies (16 atoms, 72 k-points, bands at 15 k-points): 9 s on 4 vCPUs (AMD EPYC).", "The learned potential PET-MAD, first guess at the structure, which DFT may not use (16 atoms): 13 s on 4 vCPUs (Intel Xeon).", "r²SCAN single point, 4 runs (16 atoms): from 10 s (240 k-points) to 17 s (72 k-points, spin-polarised) on 4 vCPUs (AMD EPYC), summing to 59 s.", "r²SCAN relaxation (16 atoms, 72 k-points, 4 steps): 9 s on 4 vCPUs (AMD EPYC).", "r²SCAN relaxation (128 atoms, 2×2×2 k-mesh, 4 steps): 49 s on 16 vCPUs (AMD EPYC).", "r²SCAN single point with band energies, 2 runs: 8 s (16 atoms, 72 k-points, bands at 93 k-points) and 15 s (128 atoms, 1 k-point, bands at 2 k-points) on 16 vCPUs (AMD EPYC).", "r²SCAN single point with band energies, 5 runs (16 atoms): from 7 s (8 k-points, bands at 4 k-points) to 15 s (72 k-points, bands at 25 k-points) on 4 vCPUs (AMD EPYC), summing to 56 s.", "The learned potential PET-MAD, relaxations of the shaken end members, with the choice of their supercell (128 atoms): 40 s on 4 vCPUs (Intel Xeon).", "HSE06 single point with band energies, 4 runs (16 atoms, bands at 4 k-points): from 12 s (36 k-points) to 17 s (8 k-points) on 16 vCPUs (AMD EPYC), summing to 59 s.", "icet and the learned potential PET-MAD, search for a special quasirandom structure, and its relaxation to start DFT from (128 atoms): 50 s on 4 vCPUs (Intel Xeon).", "r²SCAN+SOC single point with band energies, 2 runs (16 atoms, 8 k-points, bands at 4 k-points): 17 to 18 s each on 4 vCPUs (AMD EPYC).", "HSE06 single point with unfolded bands (128 atoms, 1 k-point, bands at 2 k-points): 12 min on 16 vCPUs (AMD EPYC).", "Together these used 4.1 vCPU-hours.", "Its runs, timed or not, include those on its pure end members."]}}